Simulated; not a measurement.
{"formula": "Sr8Cu3In4N5", "space_group": "Immm", "property": "surface energy and work function", "of": {"face": "(0 0 1)", "terminations": ["In, with 2 In (out of CuIn2N) at 1.56 Å and In at 3.12 Å beneath it as cut", "CuN (out of CuIn2N), with 2 Sr at 1.86 Å beneath it as cut"]}, "method": {"name": "r²SCAN on a slab", "program": "dft", "known_error": "In our r²SCAN tests, work functions were 0.2 eV too low on average and up to 0.7 (37 faces of 16 crystals), and five elements' mean surface energies within 21% of measurement; compounds' are untested."}, "notes": ["The surface stress is rough: in our test on one face of a metal, it went from 0.8 to 1.9 N/m with the mesh and the thickness.", "The cut isn't flat, but goes round some atoms.", "The cut breaks 16.9 Sr–In (3.60 to 3.62 Å), 8.5 Sr–Cu (3.26 Å) and 4.2 Sr–N (2.64 Å) bonds per nm², besides 4.2 Sr–In (4.00 Å) contacts, for the two new faces together.", "The slab's two sides differ, so its energy and stress are their means, and any pair of numbers is in the order of the terminations.", "The slab is bare and stoichiometric. A learned potential (PET-OMat) chose its cut and starting positions, from which r²SCAN relaxed it, with its middle held. A reconstruction may have been missed, and no other thickness was tried."], "caution": "Some of these results are doubtful; see the notes after them.", "values": {"mean_surface_energy_J_per_m2": 0.99, "work_function_eV": [4.1, 3.9], "mean_tensile_surface_stress_averaged_over_directions_N_per_m": 0.2, "outer_atoms_move_out_from_slab_middle_A": [{"In": 0.14}, {"Cu": -0.2, "N": -0.41}]}, "structure": {"cell": {"a": 3.819, "b": 12.393, "c": 18.948}, "sites": [["Sr", "8l", 0, 0.3482, 0.4019], ["Sr", "8l", 0, 0.352, 0.2109], ["Cu", "2a", 0, 0, 0], ["Cu", "4i", 0, 0, 0.1924], ["In", "4g", 0, 0.35, 0], ["In", "4i", 0, 0, 0.4177], ["N", "2b", 0, 0.5, 0.5], ["N", "8l", 0, 0.1506, 0.1944]], "relaxed_in": "r²SCAN", "starting_structure": "a measured one from the Crystallography Open Database", "slab": {"atoms": 40, "thickness_A": 18.9, "surface_cell": {"a": 3.82, "b": 12.39, "gamma": 90.0}}}, "ground_state": {"method": "r²SCAN", "program": "dft", "energy_above_hull_meV_per_atom": 0, "magnetic_order": "none"}, "notes_on_the_results": {"notes": ["Those differ slightly, which adds to the error of any difference between the runs, and can by itself fail a check.", "The final run, on a finer mesh than the relaxation's, leaves forces of up to 0.12 eV/Å, so the moves are rough.", "Another cut of this face gives 0.86 J/m², as the mean of its two sides."]}, "run_times": {"this_property": ["The learned potential PET-OMat, first guess at the structure, which DFT may not use (20 atoms): 9 s on 4 vCPUs (AMD EPYC).", "The learned potential PET-OMat, screening and relaxations of candidate slabs, 4 runs: from 32 s (at most 112 atoms, 1 face) to 4.7 min (at most 112 atoms, 15 faces) on 16 vCPUs (Intel Xeon), summing to 7.8 min.", "r²SCAN relaxation in a fixed cell, 4 runs (cell with vacuum): from 37 s (20 atoms, 40 k-points, 4 steps) to 2.5 min (80 atoms, 15 k-points, 6 steps) on 16 vCPUs (AMD EPYC), summing to 5.3 min.", "r²SCAN single point (40 atoms, 45 k-points, cell with vacuum): 90 s on 16 vCPUs (AMD EPYC).", "r²SCAN single point, 7 runs: from 40 s (20 atoms, 75 k-points, cell with vacuum) to 3.5 min (80 atoms, 40 k-points, cell with vacuum) on 16 vCPUs (AMD EPYC), summing to 13 min.", "Together these used 7.3 vCPU-hours.", "These runs were for 4 cuts of its faces together."]}}